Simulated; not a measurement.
{"material": "amorphous Zr₈₂Sc₁₈ oxide", "nominal_atomic_percent": {"O": 65.64, "Sc": 6.19, "Zr": 28.18}, "how_its_cells_were_made": "The learned potential PET-MAD-S 1.6 cooled 6 melts of about 99 atoms (starting temperature 3600 to 4300 K) at 81 to 770 K/ps, with its pressure corrected to DFT's, to 45% of their starting temperature, and then to 300 K in a few ps. VASP, in r²SCAN+rVV10 without spin, then relaxed each glass's atoms and volume at 0 K. Springs kept the hot anions from pairing. So fast a quench leaves more disorder than a real glass has, and the composition may really crystallise or unmix.", "cell": "Number 4 of 6. One cell's values scatter about the glass's.", "atoms_in_the_cell": {"O": 65, "Sc": 6, "Zr": 28}, "structure": {"method": "A learned potential's quench, last relaxed in r²SCAN+rVV10 by our DFT code.", "cubic_cell_side_angstrom": 10.615, "positions_angstrom": {"O": [[7.38, 0.03, 0.43], [7.07, 10.6, 2.98], [6.3, 9.21, 9.1], [2.69, 8.12, 0.67], [10.4, 1.16, 8.58], [3.03, 9.73, 2.71], [5.34, 8.64, 3.4], [0.01, 8.2, 0.42], [0.27, 3.31, 4.05], [7.44, 4.7, 10.17], [3.42, 0.71, 5.05], [7.63, 1.12, 8.52], [4.74, 4.84, 10.49], [7.31, 8.54, 5.55], [8.85, 2.3, 0.5], [0.15, 7.08, 8.47], [7.68, 5.52, 4.88], [3.04, 3.96, 4.51], [2.88, 7.67, 8.72], [5.26, 7.0, 8.65], [10.19, 0.18, 1.02], [10.17, 5.77, 5.95], [0.01, 3.83, 1.71], [1.62, 1.12, 2.52], [7.01, 3.95, 7.54], [10.18, 0.68, 3.98], [9.64, 4.51, 8.34], [2.9, 1.52, 7.55], [1.07, 0.51, 6.06], [5.47, 3.0, 5.26], [8.02, 8.16, 3.06], [3.51, 2.15, 10.24], [9.04, 0.65, 6.32], [0.56, 8.75, 3.19], [8.75, 3.28, 5.76], [2.16, 5.28, 9.0], [5.43, 1.95, 7.86], [4.21, 4.3, 7.7], [2.2, 8.84, 5.44], [7.9, 6.93, 7.82], [2.37, 6.56, 3.56], [1.22, 3.29, 6.67], [4.97, 1.55, 2.88], [2.17, 0.14, 0.17], [5.22, 5.88, 3.09], [8.45, 2.6, 3.04], [9.18, 9.35, 8.9], [6.22, 3.75, 2.04], [10.51, 5.98, 3.38], [10.09, 8.75, 5.63], [7.87, 7.6, 0.55], [6.07, 2.24, 10.53], [4.89, 9.51, 6.27], [3.13, 3.38, 1.97], [5.3, 6.77, 6.03], [5.3, 7.51, 0.99], [4.89, 10.24, 0.7], [8.18, 5.5, 2.21], [6.75, 0.58, 5.36], [2.08, 6.28, 6.34], [3.99, 10.19, 8.81], [1.99, 5.57, 1.06], [0.99, 3.09, 9.97], [9.98, 5.95, 0.11], [1.48, 9.9, 8.25]], "Sc": [[6.97, 1.84, 1.77], [8.42, 9.98, 4.61], [6.29, 8.26, 7.29], [3.73, 7.65, 2.49], [9.43, 7.13, 1.96], [3.66, 2.88, 6.3]], "Zr": [[3.85, 6.25, 7.43], [4.81, 3.69, 3.52], [1.67, 4.68, 3.0], [10.47, 2.12, 5.69], [9.67, 4.02, 10.39], [8.33, 5.25, 6.83], [1.18, 9.52, 1.37], [0.8, 5.07, 7.44], [6.47, 7.1, 4.38], [7.2, 2.0, 6.67], [10.25, 1.87, 2.25], [5.2, 10.51, 4.36], [1.79, 1.26, 9.16], [5.8, 3.7, 9.13], [9.0, 0.55, 9.92], [1.55, 10.38, 4.2], [9.04, 4.42, 3.73], [3.49, 1.1, 1.48], [2.82, 4.05, 10.6], [3.09, 10.17, 6.9], [4.38, 8.46, 9.87], [6.41, 5.57, 1.1], [6.71, 9.09, 1.59], [0.85, 7.29, 4.93], [10.36, 9.89, 7.28], [8.99, 7.41, 9.44], [5.75, 0.55, 9.42], [1.45, 6.94, 10.09]]}}, "density": {"method": "The volume that VASP's r²SCAN+rVV10 gave after the learned potential's quench.", "known_error": "It was 4% from the measured density (root mean square) in 45 oxide glasses and dense films.", "g_per_cm3": 5.36}, "thermal_conductivity": {"method": "Calculated by the harmonic theory of Allen and Feldman, in r²SCAN+rVV10 without spin, by our plane-wave PAW DFT code. That relaxed the cell's atoms again at its volume, to 0.003 eV/Å, and found its force constants by perturbation theory, at 500 eV and Γ. They were interpolated to 4×4×4 wavevectors, with the long-ranged forces of the Born charges. A mode's diffusivity sums its couplings to the others by the heat flux, and we gave that sum's delta function a Gaussian's standard deviation of 1.2 meV, which is four spacings of the lower half of the modes. The modes have Bose–Einstein statistics, and the structure is frozen at every temperature. Anharmonicity, the long free paths of sound waves, any electrons' heat and a film's interfaces are left out.", "known_error": "It usually reads low, and it failed its check on films. For about 55 bulk oxide glasses at room temperature, it gave a median 0.8 of the measured value, and 0.65 to 1.1 for eight in ten. About a quarter of those were measured as diffusivities, which we multiplied by our own heat capacities. For 19 oxide and nitride films the median was 0.8 too, but that range was 0.5 to 1.6, and it predicted the changes between one laboratory's films no better than assuming none. In–Zn and In–Ga–Zn oxides read 0.45 to 0.75, and no oxide of Hf or Zr could be checked. Other temperatures are nearly unchecked, and the cold values can be much lower still, as Si₃N₄'s was at 100 K.", "at_300_k_w_per_m_k": 1.11, "along_x_y_and_z_at_300_k_w_per_m_k": [1.06, 1.12, 1.17], "by_temperature_w_per_m_k": {"100 K": 0.525, "150 K": 0.762, "200 K": 0.926, "250 K": 1.04, "300 K": 1.11, "400 K": 1.21, "500 K": 1.26, "600 K": 1.28}}, "dielectric_response": {"method": "Perturbation theory in r²SCAN+rVV10 by our DFT code, on a shifted 2×2×2 mesh, with the ions' part from the harmonic modes at Γ. One soft mode can dominate that part in a cell.", "known_error": "These weren't themselves checked against measurements. In 356 oxide cells both constants were a median 2% above those of a method in VASP, whose static constant erred by about 25% against measured oxides. That one was 1.6 to 1.8 times too high for five of nine films with much La or Zr, and only 0.4 to 0.6 of the four highest measured constants, those of Nb₂O₅, SrTa₂O₆, LaLuO₃ and a bismuth borate.", "electronic_dielectric_constant": 4.78, "static_dielectric_constant": 24.4, "mean_born_charges_e": {"O": -2.59, "Sc": 4.01, "Zr": 5.15}}, "notes_on_the_results": {"remarks": ["2 of the 6 melts showed Bragg peaks at first, and ended amorphous only when cooled again, faster."]}, "run_times": ["r²SCAN+rVV10 relaxation, perturbation theory with a field and Allen–Feldman sums in our DFT code (99 atoms): 474 s on 16 vCPUs (AMD EPYC)."]}